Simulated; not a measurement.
{"conductor": "OsSi (CsCl type)", "space_group": "Pm-3m (221)", "shape": "a free-standing wire along [110]", "atoms_in_the_bare_cut's_repeat": "Os18Si18", "nominal_diameter_nm_at_r²SCAN's_lattice": 1.18, "series": ["The wires of OsSi (CsCl type) along [110]", "Conductors' bare wires of about 1.25 nm in diameter"], "about": "The ballistic conductance counts the channels that are open along the current, with the atoms at rest. It's the most that this perfect periodic structure could pass, with ideal contacts, and isn't a resistivity: a real line conducts far less once it's longer than a mean free path, and roughness can scatter its surface's states most.", "method": "Plane-wave PAW DFT in VASP, in r²SCAN, PBEsol, RPBE and PBEsol+SOC, at 450 eV, with the datasets Si and Os, about 11 Å of vacuum and no dipole correction. The structure is r²SCAN's, and in PBEsol and RPBE it's scaled evenly to that method's own bulk volume, without being relaxed again. PBEsol+SOC adds spin–orbit coupling to PBEsol's converged potential, without further self-consistency. The self-consistent run, which gives the work function, has a Gaussian smearing of 0.06 eV, and k-points that span 60 Å or more. In its fixed potential we took the bands and their slopes at 48 k-points in r²SCAN, on a mesh that is 3 times as fine near the Fermi level. Our own script then continued each level linearly across its cell of that mesh, found the chemical potential at 300 K, and averaged the number of open channels over the electrons' energies. The bulk's values are calculated likewise, along the same direction. The nominal diameter and cross-section are those of a cylinder that holds the conductor's atoms at the bulk's mean volume for an atom. The excess energy is at 0 K, over as much of the bulk crystal as its atoms make. 1 fΩ m² is 10⁻¹⁵ Ω m², and one quantum is 77.5 µS.", "structure_found_by": "Of the round cuts of about this diameter through the crystal, we took the one that breaks the fewest bonds for its girth and keeps near the formula, by a count of bonds and not by DFT. It keeps r²SCAN's bulk lattice along its axis, in the shortest repeat. PBEsol relaxed all its atoms, both as cut and from a shaken start with no symmetry. The shaken one ended no lower, to within 10 meV, so r²SCAN then relaxed the other. Longer repeats and other packings weren't searched, so it needn't be the lowest form, and a real wire might reconstruct or break up. r²SCAN's relaxation has 0.1 eV of smearing, and k-points that span 80 Å or more. With those it also tried a start with parallel moments and one with mixed signs. The cell is 0.020 eV lower with moments, so it was relaxed again with them, and the other methods start from those. Each method's final run also started from larger moments, whose state is taken, with no further relaxation, if it's over 3 meV lower. Another magnetic order may be lower still.", "tests": "Our sums gave free electrons' exact conductance within 1% in one, two and three dimensions, but they can miscount at a node or a small gap, usually upwards, unless the mesh there is very fine. Several metals' bulk conductances are within about 1% of those that a second code, our DFT code, gave by another method, and CoSi's and CuAl2's within 3%. A finer mesh moved most tested bulks' by at most about 1%. In six wires, of Cu, Ru, Mo, NiAl, CoSi and NbAs, a cutoff of 600 eV, 5 Å more vacuum or denser k-points in the self-consistent run moved r²SCAN's conductance by at most 1.3%, its excess energy by 0.2% and its work function by 0.09 eV (2%). Two other settings matter more. ", "lab_check": "The conductance hasn't been checked against measurements. The work functions missed our check, on 24 clean faces of ten elements, in films of 1.5 nm or more, against Derry, Kern and Worth's recommended values (as arXiv:1902.07811 quotes them). On average r²SCAN's were 0.28 eV (5.9%) off, PBEsol's 0.20 eV (4.2%) and RPBE's 0.41 eV (8.7%), mostly too low, where our mark was 5%. Their changes between faces were 38 to 43% off, against a mark of 35%, though about 89% had the right sign.", "doubts": ["Some of these results are doubtful; see the notes after them."], "results": {"r²SCAN": {"ballistic_conductance_along": {"[110]": {"in_quanta_of_2e2_over_h": 7.25, "per_area_of_the_cross_section_per_fOhm_m2": 0.51, "the_bulk's_per_fOhm_m2": 0.457, "over_the_bulk's": 1.12, "quanta_with_the_chemical_potential_shifted_by_eV": {"-0.2": 6.6, "-0.1": 7.75, "+0.1": 6.98, "+0.2": 6.9}, "percent_in_the_up_spin": 43, "conductivity_over_the_bulk's_if_all_states_had_one_lifetime": 0.336}}, "density_of_states_at_the_chemical_potential_per_eV_and_atom_of_the_conductor": 0.538, "the_bulk's_density_of_states": 0.127, "work_function_eV": 4.85, "excess_energy_eV_per_atom": 0.683, "excess_energy_per_nominal_surface_J_m2": 2.55, "moments_in_the_atoms'_spheres_muB": {"least": -0.33, "most": 0.33, "sum": 0.6}}, "PBEsol": {"lengths_scaled_by": 0.9995, "ballistic_conductance_along": {"[110]": {"in_quanta_of_2e2_over_h": 9.88, "per_area_of_the_cross_section_per_fOhm_m2": 0.697, "the_bulk's_per_fOhm_m2": 0.47, "over_the_bulk's": 1.48, "quanta_with_the_chemical_potential_shifted_by_eV": {"-0.2": 7.34, "-0.1": 9.17, "+0.1": 7.98, "+0.2": 6.06}, "conductivity_over_the_bulk's_if_all_states_had_one_lifetime": 0.427}}, "density_of_states_at_the_chemical_potential_per_eV_and_atom_of_the_conductor": 0.915, "the_bulk's_density_of_states": 0.135, "work_function_eV": 4.89, "excess_energy_eV_per_atom": 0.737, "excess_energy_per_nominal_surface_J_m2": 2.75, "moments_in_the_atoms'_spheres_muB": "none"}, "RPBE": {"lengths_scaled_by": 1.0104, "ballistic_conductance_along": {"[110]": {"in_quanta_of_2e2_over_h": 9.67, "per_area_of_the_cross_section_per_fOhm_m2": 0.667, "the_bulk's_per_fOhm_m2": 0.481, "over_the_bulk's": 1.39, "quanta_with_the_chemical_potential_shifted_by_eV": {"-0.2": 7.35, "-0.1": 9.37, "+0.1": 7.83, "+0.2": 5.97}, "percent_in_the_up_spin": 50, "conductivity_over_the_bulk's_if_all_states_had_one_lifetime": 0.405}}, "density_of_states_at_the_chemical_potential_per_eV_and_atom_of_the_conductor": 0.922, "the_bulk's_density_of_states": 0.145, "work_function_eV": 4.7, "excess_energy_eV_per_atom": 0.593, "excess_energy_per_nominal_surface_J_m2": 2.17, "moments_in_the_atoms'_spheres_muB": {"least": 0.0, "most": 0.05, "sum": 0.19}}, "PBEsol+SOC": {"lengths_scaled_by": 0.9995, "ballistic_conductance_along": {"[110]": {"in_quanta_of_2e2_over_h": 7.5, "per_area_of_the_cross_section_per_fOhm_m2": 0.529, "the_bulk's_per_fOhm_m2": 0.342, "over_the_bulk's": 1.55, "quanta_with_the_chemical_potential_shifted_by_eV": {"-0.2": 6.02, "-0.1": 7.09, "+0.1": 7.03, "+0.2": 5.91}, "conductivity_over_the_bulk's_if_all_states_had_one_lifetime": 0.452}}, "density_of_states_at_the_chemical_potential_per_eV_and_atom_of_the_conductor": 0.748, "the_bulk's_density_of_states": 0.122}}, "agreement_on_the_conductance_per_area": {"[110]": {"range_across_methods_as_percent_of_their_mean": 31, "it_is": "above the bulk's in every method"}}, "inside_the_wire": {"about": "In r²SCAN. The shares of the conductance along [110] weigh each state by its projections on the atoms' spheres, which favour d orbitals.", "a_bond_joins_atoms_of_the_ideal_cut_within_A": 3.05, "percent_of_the_bulk's_bonds_lost": 22, "mean_change_in_a_bond's_length_percent": -1.2, "widest_distance_across_between_nuclei_A": 10.7, "percent_of_atoms_that_lost_a_bond": 67, "percent_of_the_conductance_on_those": 84}, "structure_in_r²SCAN": {"repeat_A": [[4.1573, 0.0, 0.0]], "currents'_directions": {"[110]": [1.0, 0.0, 0.0]}, "atoms_A": [["Os", 0.0, 5.525, 8.813], ["Si", 2.079, 5.525, 10.174], ["Si", 2.079, 5.525, 7.219], ["Os", 2.079, 7.544, 8.7], ["Os", 2.079, 3.506, 8.7], ["Si", 0.0, 7.596, 10.305], ["Si", 0.0, 3.455, 10.305], ["Si", 0.0, 7.605, 7.396], ["Si", 0.0, 3.443, 7.396], ["Os", 0.0, 5.525, 11.682], ["Os", 0.0, 5.525, 5.849], ["Os", 2.079, 7.54, 11.589], ["Os", 2.079, 3.511, 11.589], ["Os", 2.079, 7.579, 5.797], ["Os", 2.079, 3.472, 5.794], ["Os", 0.0, 9.56, 9.007], ["Os", 0.0, 1.489, 9.01], ["Si", 2.079, 5.525, 13.046], ["Si", 2.079, 9.78, 10.352], ["Si", 2.079, 1.268, 10.353], ["Si", 2.079, 9.758, 7.448], ["Si", 2.079, 1.296, 7.449], ["Si", 0.0, 7.614, 13.256], ["Si", 2.079, 5.529, 4.444], ["Si", 0.0, 3.435, 13.256], ["Os", 0.0, 9.52, 11.862], ["Os", 0.0, 1.53, 11.861], ["Si", 0.0, 7.862, 4.681], ["Si", 0.0, 3.185, 4.678], ["Os", 0.0, 9.615, 6.224], ["Os", 0.0, 1.434, 6.224], ["Os", 0.0, 5.525, 14.483], ["Si", 2.079, 9.423, 13.262], ["Si", 2.079, 1.627, 13.262], ["Os", 2.079, 7.324, 14.52], ["Os", 2.079, 3.726, 14.519]], "their_moments_muB": [0.0, 0.0, 0.0, -0.04, 0.03, 0.0, 0.0, 0.0, 0.0, 0.0, 0.04, -0.02, 0.03, -0.02, 0.04, -0.14, 0.16, 0.0, 0.0, 0.01, 0.01, 0.0, 0.0, 0.09, 0.0, -0.09, 0.09, 0.01, 0.01, -0.3, 0.29, 0.02, 0.0, 0.0, -0.04, 0.1]}, "notes_on_the_results": {"doubts": ["It has moments in r²SCAN, unlike the bulk in these runs. r²SCAN tends to overestimate a metal's moments, so they may be too large or spurious.", "The methods differ by over half on the largest moment, which is part of their spread.", "Its moments gain only 20 meV, on few k-points, and weren't checked on denser ones, which removed some such gains in other wires."]}, "run_times": ["r²SCAN relaxation of a bulk crystal, in VASP, 2 runs (2 atoms): 11 to 23 s each on 16 vCPUs (AMD EPYC, Intel Xeon).", "r²SCAN bands of a bulk crystal, in VASP (2 atoms): 184 s on 16 vCPUs (Intel Xeon).", "PBEsol relaxation of a bulk crystal, in VASP, 2 runs (2 atoms): 5 to 8 s each on 16 vCPUs (AMD EPYC).", "PBEsol bands of a bulk crystal, in VASP (2 atoms): 75 s on 16 vCPUs (AMD EPYC).", "RPBE relaxation of a bulk crystal, in VASP, 2 runs (2 atoms): 6 to 12 s each on 16 vCPUs (AMD EPYC).", "RPBE bands of a bulk crystal, in VASP (2 atoms): 102 s on 16 vCPUs (AMD EPYC).", "PBEsol bands with spin–orbit coupling of a bulk crystal, in VASP (2 atoms): 356 s on 16 vCPUs (AMD EPYC).", "PBEsol relaxation of a wire, in VASP, 2 runs (36 atoms): 821 to 1,137 s each on 32 vCPUs (AMD EPYC, Intel Xeon).", "r²SCAN relaxation of a wire, in VASP, 2 runs (36 atoms): 2,224 to 2,366 s each on 32 vCPUs (AMD EPYC).", "r²SCAN single point of a wire, in VASP, 3 runs (36 atoms): 919 to 2,747 s each on 32 vCPUs (AMD EPYC, Intel Xeon).", "r²SCAN bands of a wire, in VASP (36 atoms): 3,495 s on 32 vCPUs (Intel Xeon).", "r²SCAN single point of a bulk crystal, in VASP (2 atoms): 77 s on 16 vCPUs (AMD EPYC).", "PBEsol bands of a wire, in VASP (36 atoms): 2,035 s on 32 vCPUs (AMD EPYC).", "PBEsol single point of a wire, in VASP (36 atoms): 760 s on 32 vCPUs (AMD EPYC).", "PBEsol single point of a bulk crystal, in VASP (2 atoms): 28 s on 16 vCPUs (Intel Xeon).", "RPBE bands of a wire, in VASP (36 atoms): 2,636 s on 32 vCPUs (AMD EPYC).", "RPBE single point of a wire, in VASP (36 atoms): 1,260 s on 32 vCPUs (AMD EPYC).", "RPBE single point of a bulk crystal, in VASP (2 atoms): 40 s on 16 vCPUs (AMD EPYC).", "PBEsol bands with spin–orbit coupling of a wire, in VASP (36 atoms): 6,083 s on 32 vCPUs (Intel Xeon)."]}